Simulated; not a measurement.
{"formula": "KGaH2", "space_group": "Pnma", "property": "relaxed structure and formation energy", "method": {"name": "r²SCAN", "program": "dft", "known_error": "On compounds other than oxides and halides in our tests, it missed measured formation enthalpies by 0.06 eV per atom and volumes by 1.6% on average. Its competing phases and elements may have used any of our builds. Put on one zero, their energies agreed within 0.13 meV per atom in nine of ten, but about one magnetic run in fifty ended in another state."}, "notes": ["A learned potential took the relaxation's first steps, and DFT finished it. No distortion of lower symmetry was looked for, except any that an order of spins or orbitals brings, so the crystal may be unstable against one.", "The hull is built from a list of measured and predicted phases of these elements, in the same method. Most of those were relaxed by a learned potential and then loosely by DFT, which in a few left the potential's cell as it was.", "The formation energy leaves out zero-point energy, which matters with so much hydrogen.", "A label such as H1 counts that element's sites, in the structure's order.", "The formation energy is relative to bcc K, α-Ga and H₂ molecules.", "Our list of phases has no other structure of this formula, so none was compared.", "The gap in r²SCAN is typically 20 to 30% too narrow, by our tests."], "values": {"formation_energy_eV_per_atom": -0.306, "energy_above_hull_meV_per_atom": 0, "cohesive_energy_eV_per_atom": 2.4, "band_gap_eV": 1.97, "gap_is_direct": false, "least_direct_gap_eV": 2.03, "density_g_per_cm3": 2.59, "volume_Å3_per_atom": 17.78, "magnetic_order": "none", "dimensions_of_bonding": 3, "is_polar": false, "nearest_neighbours_Å": {"Ga–H": 1.64, "K–H": 2.81}, "neighbours": {"K": "8 H at 2.81 to 3.03 Å", "Ga": "2 H at 1.64 and 1.66 Å (98° apart) and 2 Ga at 2.50 Å (Ga–Ga–Ga 125°)", "H1": "1 Ga at 1.64 Å and 4 K (2 at 2.91 and 2 at 3.00 Å)", "H2": "1 Ga at 1.66 Å and 4 K (1 at 2.81, 2 at 2.85 and 1 at 3.03 Å)"}, "shortest_distances_of_other_pairs_Å": {"K–Ga": 3.3, "K–K": 3.85}, "lowest_mixture_of_other_formulas": [{"formula": "KGaH4", "space_group": "Pnma", "share_of_atoms": 0.6, "formation_energy_eV_per_atom": -0.255, "structure_is_from": "the Materials Project"}, {"formula": "KGa3", "space_group": "I-4m2", "share_of_atoms": 0.2, "formation_energy_eV_per_atom": -0.23, "structure_is_from": "the Materials Project"}, {"formula": "KH", "space_group": "Fm-3m", "share_of_atoms": 0.2, "formation_energy_eV_per_atom": -0.292, "structure_is_from": "the Materials Project"}], "energy_above_that_mixture_meV_per_atom": -49}, "structure": {"cell": {"a": 7.185, "b": 4.427, "c": 8.944}, "sites": [["K", "4c", 0.1245, 0.25, 0.1721], ["Ga", "4c", 0.065, 0.25, 0.538], ["H", "4c", 0.1007, 0.25, 0.7191], ["H", "4c", 0.2865, 0.25, 0.4852]], "relaxed_in": "r²SCAN", "before_relaxation": {"source": "a guess, made by putting other elements into another crystal's structure, and relaxing or resizing it with learned potentials", "space_group": "Pnma", "cell": {"a": 7.175, "b": 4.391, "c": 9.031}, "sites": [["K", "4c", 0.1223, 0.25, 0.1743], ["Ga", "4c", 0.065, 0.25, 0.5385], ["H", "4c", 0.1013, 0.25, 0.7188], ["H", "4c", 0.2883, 0.25, 0.4872]]}}, "notes_on_the_results": {"notes": ["The relaxed crystal is itself among the listed phases, one built by analogy with a form of RbGaH₂.", "No moments survive from a start with parallel spins.", "The band gap is indirect, from Γ to a point near k = (0.47, 0, 0). The least direct gap lies at a point near k = (0.45, 0, 0.01). Here k is in the reciprocal axes of the conventional cell."]}, "run_times": {"relaxation_and_ground_state": ["The learned potential PET-MAD, first guess at the structure, which DFT may not use (16 atoms): 11 s on 4 vCPUs (AMD EPYC).", "r²SCAN single point, 2 runs (16 atoms): 16 s (36 k-points, spin-polarised) and 19 s (144 k-points) on 4 vCPUs (Intel Xeon).", "r²SCAN relaxation (16 atoms, 36 k-points, 6 steps): 21 s on 4 vCPUs (Intel Xeon).", "r²SCAN single point with band energies (16 atoms, 36 k-points, bands at 69 k-points): 11 s on 16 vCPUs (Intel Xeon).", "r²SCAN single point with band energies, 3 runs (16 atoms, 36 k-points): from 13 s (bands at 13 k-points) to 15 s (bands at 29 k-points) on 4 vCPUs (Intel Xeon), summing to 42 s.", "Together these used 10 vCPU-minutes."]}}